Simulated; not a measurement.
{"formula": "Ca2NiRhO6", "space_group": "P2_1/c", "property": "relaxed structure and formation energy", "method": {"name": "r²SCAN+U (U = 2.4 eV on Ni)", "program": "dft", "known_error": "On oxides and halides with a U in our tests, it missed measured formation enthalpies by 0.03 eV per atom and volumes by 1% on average. Its competing phases and elements may have used any of our builds. Put on one zero, their energies agreed within 0.13 meV per atom in nine of ten, but about one magnetic run in fifty ended in another state."}, "notes": ["A learned potential took the relaxation's first steps, and DFT finished it. No distortion of lower symmetry was looked for, except any that an order of spins or orbitals brings, so the crystal may be unstable against one.", "The hull is built from a list of measured and predicted phases of these elements, in the same method. Most of those were relaxed by a learned potential and then loosely by DFT, which in a few left the potential's cell as it was.", "The energies of the metals with a U, and of O₂, F₂ and Cl₂, each have a shift that is fitted to measured formation enthalpies.", "A label such as O1 counts that element's sites, in the structure's order.", "The formation energy is relative to fcc Ca, Ni's fitted energy, fcc Rh and O₂'s fitted energy.", "Our list of phases has no other structure of this formula, so none was compared.", "Its gap is called direct or indirect in the zone of the magnetic cell, which is twice as large as the crystal's primitive cell and folds its bands.", "The calculation leaves out spin–orbit coupling, which is strong on Rh, and can change or remove the moments, and with them the order and any gap.", "r²SCAN+U can choose the wrong magnetic order, or give one to a crystal that really has none."], "caution": "Some of these results are doubtful; see the notes after them.", "structure": {"cell": {"a": 5.336, "b": 5.522, "c": 9.265, "beta": 125}, "sites": [["Ca", "4e", 0.2341, 0.0602, 0.7487], ["Ni", "2a", 0, 0, 0], ["Rh", "2d", 0.5, 0, 0.5], ["O", "4e", 0.1607, 0.1955, 0.4543], ["O", "4e", 0.2594, 0.7095, 0.4515], ["O", "4e", 0.3478, 0.0257, 0.2553]], "relaxed_in": "r²SCAN+U (U = 2.4 eV on Ni)", "before_relaxation": {"source": "a calculated one from the Alexandria database", "space_group": "P2_1/c", "cell": {"a": 5.405, "b": 5.618, "c": 9.399, "beta": 124.88}, "sites": [["Ca", "4e", 0.2322, 0.0622, 0.7477], ["Ni", "2a", 0, 0, 0], ["Rh", "2d", 0.5, 0, 0.5], ["O", "4e", 0.1565, 0.1939, 0.4525], ["O", "4e", 0.2587, 0.7095, 0.4481], ["O", "4e", 0.3524, 0.0279, 0.2555]]}}, "values": {"formation_energy_eV_per_atom": -1.922, "energy_above_hull_meV_per_atom": 21, "band_gap_eV": 0.42, "gap_is_direct": false, "least_direct_gap_eV": 0.46, "density_g_per_cm3": 5.02, "volume_Å3_per_atom": 11.18, "magnetic_order": "antiferromagnetic", "kind_of_order_is_decided_in_this_method": true, "net_moment_μB_per_formula_unit": 0.0, "dimensions_of_bonding": 3, "is_polar": false, "nearest_neighbours_Å": {"Rh–O": 1.93, "Ni–O": 2.01, "Ca–O": 2.3}, "neighbours": {"Ca": "8 O at 2.30 to 2.66 Å [1 more O at 3.12 Å]", "Ni": "6 O (2 at 2.01 and 4 at 2.04 Å) [NiO₆ octahedron]", "Rh": "6 O (4 at 1.93 and 2 at 1.94 Å) [RhO₆ octahedron]", "O1": "1 Rh at 1.93 Å, 1 Ni at 2.04 Å (Rh–O–Ni 150°) and 3 Ca (1 at 2.33, 1 at 2.54 and 1 at 2.63 Å)", "O2": "1 Rh at 1.94 Å, 1 Ni at 2.04 Å (Rh–O–Ni 149°) and 3 Ca (1 at 2.34, 1 at 2.53 and 1 at 2.66 Å)", "O3": "1 Rh at 1.93 Å, 1 Ni at 2.01 Å (Rh–O–Ni 150°) and 2 Ca at 2.30 and 2.36 Å"}, "shortest_distances_of_other_pairs_Å": {"Ca–Ni": 3.08, "Ca–Rh": 3.09, "Ca–Ca": 3.73, "Ni–Rh": 3.8}, "lowest_mixture_of_other_formulas": [{"formula": "Ca5Rh3O12", "space_group": "P-62m", "share_of_atoms": 0.667, "formation_energy_eV_per_atom": -2.201, "structure_is_from": "our own calculations"}, {"formula": "Ni7O8", "space_group": "Fm-3m", "share_of_atoms": 0.214, "formation_energy_eV_per_atom": -1.166, "structure_is_from": "our own calculations"}, {"formula": "CaO2", "space_group": "C2/c", "share_of_atoms": 0.1, "formation_energy_eV_per_atom": -2.259, "structure_is_from": "OQMD"}, {"formula": "O2", "share_of_atoms": 0.019}], "energy_above_that_mixture_meV_per_atom": 21}, "notes_on_the_results": {"notes": ["Through its 8 O, Ca shares faces with 1 Ni and 1 Rh, edges with 4 Ca, 2 Ni and 2 Rh, and corners with 6 Ca, 1 Ni and 1 Rh. Through its 6 O, Ni shares faces with 2 Ca, edges with 4 Ca, and corners with 2 Ca and 6 Rh. Through its 6 O, Rh shares faces with 2 Ca, edges with 4 Ca, and corners with 2 Ca and 6 Ni.", "The relaxed crystal is itself among the listed phases, one from Alexandria.", "In its magnetic order, a distortion shifts atoms by up to 0.03 Å, which is averaged out in the structure that is given. Before that averaging, Rh has 6 O at 1.91 to 1.96 Å; Ni has 6 O at 1.99 to 2.05 Å.", "Occupations of the d shells' natural orbitals, out of 1 for each spin, with U = 2.4 eV on Ni: Ni, majority 0.99 × 3, 0.96 × 2 and minority 0.99, 0.98 × 2, 0.18, 0.17.", "The electrons with a U may settle in several states, and this is the lowest that a search found in this cell.", "The crystal has moments on Rh, which has no U, and in our tests on such compounds the gap in r²SCAN+U was typically a third of HSE06's."]}, "run_times": {"relaxation_and_ground_state": ["The learned potential PET-OMat, first guess at the structure, which DFT may not use (20 atoms): 11 s on 4 vCPUs (AMD EPYC).", "r²SCAN+U single point, 5 runs: from 15 s (20 atoms, 60 k-points, light settings) to 38 s (40 atoms, 12 k-points, spin-polarised, light settings) on 4 vCPUs (Intel Xeon), summing to 2.5 min.", "r²SCAN+U single point, 28 runs (spin-polarised): from 9 s (20 atoms, 60 k-points, light settings) to 2.2 min (40 atoms, 96 k-points) on 16 vCPUs (Intel Xeon), summing to 14 min.", "r²SCAN+U search for the lowest filling of the orbitals, 2 runs (spin-polarised, light settings): 61 s (20 atoms, 12 k-points) and 74 s (40 atoms, 9 k-points) on 4 vCPUs (Intel Xeon).", "r²SCAN+U relaxation, 7 runs: from 20 s (20 atoms, 200 k-points, 2 steps) to 2.9 min (40 atoms, 48 k-points, spin-polarised, 7 steps) on 16 vCPUs (Intel Xeon), summing to 9.1 min.", "r²SCAN+U single point with band energies, 2 runs (40 atoms, 96 k-points, spin-polarised): 2.3 min (bands at 22 k-points) and 6.3 min (bands at 114 k-points) on 16 vCPUs (Intel Xeon).", "Together these used 8.7 vCPU-hours."]}}